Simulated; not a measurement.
{"formula": "Fe3CrV4O16", "space_group": "C2", "property": "relaxed structure and formation energy", "method": {"name": "r²SCAN+U (U = 2.5 eV on Fe, 1 eV on Cr and 1 eV on V)", "program": "dft", "known_error": "On oxides and halides with a U in our tests, it missed measured formation enthalpies by 0.03 eV per atom and volumes by 1% on average. Its competing phases and elements may have used any of our builds. Put on one zero, their energies agreed within 0.13 meV per atom in nine of ten, but about one magnetic run in fifty ended in another state."}, "notes": ["A learned potential took the relaxation's first steps, and DFT finished it. No distortion of lower symmetry was looked for, except any that an order of spins or orbitals brings, so the crystal may be unstable against one.", "The hull is built from a list of measured and predicted phases of these elements, in the same method. Most of those were relaxed by a learned potential and then loosely by DFT, which in a few left the potential's cell as it was.", "The energies of the metals with a U, and of O₂, F₂ and Cl₂, each have a shift that is fitted to measured formation enthalpies.", "A label such as Fe1 counts that element's sites, in the structure's order.", "The formation energy is relative to Fe's fitted energy, Cr's fitted energy, V's fitted energy and O₂'s fitted energy.", "Our list of phases has no other structure of this formula, so none was compared.", "The relaxed crystal is itself among the listed phases, one from the Materials Project.", "Its gap is called direct or indirect in the zone of the magnetic cell, which is twice as large as the crystal's primitive cell and folds its bands.", "In our tests on oxides, the gap in r²SCAN with a U missed measured ones by 0.5 eV on average, and was about as often too wide as too narrow.", "r²SCAN+U can choose the wrong magnetic order, or give one to a crystal that really has none."], "caution": "Some of these results are doubtful; see the notes after them.", "structure": {"cell": {"a": 9.912, "b": 8.927, "c": 6.843, "beta": 107.3}, "sites": [["Fe", "2a", 0, 0, 0], ["Fe", "4c", 0.2068, 0.8084, 0.3663], ["Cr", "2a", 0, 0.6315, 0], ["V", "2b", 0, 0.0575, 0.5], ["V", "2b", 0, 0.5591, 0.5], ["V", "4c", 0.2279, 0.3148, 0.0971], ["O", "4c", 0.046, 0.6542, 0.2999], ["O", "4c", 0.0459, 0.9633, 0.2993], ["O", "4c", 0.1359, 0.4728, 0.0281], ["O", "4c", 0.1362, 0.1567, 0.0266], ["O", "4c", 0.1394, 0.8092, 0.0395], ["O", "4c", 0.1421, 0.161, 0.6092], ["O", "4c", 0.1421, 0.4559, 0.6103], ["O", "4c", 0.2009, 0.8123, 0.6446]], "relaxed_in": "r²SCAN+U (U = 2.5 eV on Fe, 1 eV on Cr and 1 eV on V)", "before_relaxation": {"source": "a calculated one from the Materials Project", "space_group": "C2", "cell": {"a": 10.046, "b": 9.088, "c": 6.95, "beta": 107.44}, "sites": [["Fe", "2a", 0, 0, 0], ["Fe", "4c", 0.2057, 0.8132, 0.3644], ["Cr", "2a", 0, 0.6327, 0], ["V", "2b", 0, 0.0632, 0.5], ["V", "2b", 0, 0.5631, 0.5], ["V", "4c", 0.2281, 0.3143, 0.0978], ["O", "4c", 0.0461, 0.6584, 0.2998], ["O", "4c", 0.0456, 0.9678, 0.2996], ["O", "4c", 0.1351, 0.4714, 0.026], ["O", "4c", 0.136, 0.1558, 0.0262], ["O", "4c", 0.1391, 0.8116, 0.0415], ["O", "4c", 0.1431, 0.1674, 0.6093], ["O", "4c", 0.1432, 0.459, 0.6095], ["O", "4c", 0.2021, 0.8132, 0.6426]]}}, "values": {"formation_energy_eV_per_atom": -2.133, "energy_above_hull_meV_per_atom": 13, "band_gap_eV": 2.12, "gap_is_direct": true, "least_direct_gap_eV": 2.12, "density_g_per_cm3": 3.9, "volume_Å3_per_atom": 12.04, "magnetic_order": "antiferromagnetic", "kind_of_order_is_decided_in_this_method": true, "net_moment_μB_per_formula_unit": 0.0, "dimensions_of_bonding": 3, "is_polar": true, "nearest_neighbours_Å": {"V–O": 1.66, "Cr–O": 1.92, "Fe–O": 1.92}, "neighbours": {"Fe1 and Fe2": "6 O at 1.92 to 2.16 Å [FeO₆ octahedron, uneven bonds, angles 76 to 100°]", "Cr": "6 O (2 at 1.92, 2 at 1.98 and 2 at 2.07 Å) [CrO₆ octahedron, angles 80 to 98°]", "V1, V2 and V3": "4 O at 1.66 to 1.83 Å [VO₄ tetrahedron, angles 103 to 124°]", "O1": "1 V at 1.78 Å, 1 Cr at 1.98 Å and 1 Fe at 2.05 Å", "O2": "1 V at 1.78 Å and 2 Fe at 1.99 and 2.06 Å", "O3": "1 V at 1.67 Å and 1 Cr at 1.92 Å (V–O–Cr 163°)", "O4, O6, O7 and O8": "1 V at 1.66 to 1.70 Å and 1 Fe at 1.92 to 1.96 Å (V–O–Fe 155 to 162°)", "O5": "1 V at 1.83 Å, 1 Cr at 2.07 Å and 2 Fe at 2.13 and 2.16 Å"}, "shortest_distances_of_other_pairs_Å": {"Fe–Cr": 3.15, "Fe–Fe": 3.22, "Fe–V": 3.33, "Cr–V": 3.39, "V–V": 3.89}, "lowest_mixture_of_other_formulas": [{"formula": "Cr2V4O13", "space_group": "P2_1/c", "share_of_atoms": 0.396, "formation_energy_eV_per_atom": -2.358, "structure_is_from": "the Materials Project"}, {"formula": "Fe2V4O13", "space_group": "P2_1/c", "share_of_atoms": 0.396, "formation_energy_eV_per_atom": -2.169, "structure_is_from": "the Materials Project"}, {"formula": "Fe2O3", "space_group": "R-3c", "share_of_atoms": 0.208, "formation_energy_eV_per_atom": -1.703, "structure_is_from": "the Materials Project"}], "energy_above_that_mixture_meV_per_atom": 13}, "notes_on_the_results": {"notes": ["Through its 6 O, Fe1 shares edges with 2 Fe and 1 Cr, and corners with 6 V. Through its 6 O, Fe2 shares edges with 1 Fe and 1 Cr, and corners with 6 V. Through its 6 O, Cr shares edges with 3 Fe, and corners with 6 V. Through its 4 O, V1 shares corners with 6 Fe. Through their 4 O, V2 and V3 each share corners with 4 Fe and 2 Cr.", "In rougher runs, whose k-points may differ, another magnetic order lies only 2.5 meV per Fe or Cr atom above the one that is given, and has a gap in r²SCAN+U that is about 0.3 eV narrower.", "Occupations of the d shells' natural orbitals, out of 1 for each spin, with U = 1 eV on Cr and 2.5 eV on Fe and 1 eV on V: Fe1, majority 0.99 × 5 and minority 0.24, 0.23, 0.10 × 2, 0.08; Fe2, majority 0.99 × 4, 0.98 and minority 0.25, 0.23, 0.10, 0.09, 0.08; Cr, majority 0.97, 0.96 × 2, 0.30, 0.29 and minority 0.23 × 2, 0.09 × 2, 0.08; V1, 0.36, 0.34, 0.32, 0.30, 0.28 in both spins. Other sites are left out."]}, "run_times": {"relaxation_and_ground_state": ["The learned potential PET-OMat, first guess at the structure, which DFT may not use (24 atoms): 9 s on 4 vCPUs (AMD EPYC).", "r²SCAN+U single point, 21 runs: from 13 s (24 atoms, 24 k-points, spin-polarised, light settings) to 74 s (48 atoms, 15 k-points, spin-polarised, light settings) on 4 vCPUs, summing to 12 min.", "r²SCAN+U single point, 4 runs (48 atoms, spin-polarised): from 10 s (12 k-points, light settings) to 59 s (72 k-points) on 16 vCPUs, summing to 1.7 min.", "r²SCAN+U single point, 2 runs (24 atoms, spin-polarised): 4 s (147 k-points) and 4 s (144 k-points) on one H100 GPU.", "r²SCAN+U relaxation (24 atoms, 45 k-points, spin-polarised, 6 steps): 5 s on one H100 GPU.", "r²SCAN+U relaxation, 2 runs (spin-polarised): 1.8 min (24 atoms, 45 k-points, 5 steps) and 2.3 min (48 atoms, 18 k-points, 6 steps) on 4 vCPUs (Intel Xeon 6975P-C).", "r²SCAN+U single point with band energies, 2 runs (48 atoms, 72 k-points, spin-polarised): 7 s (bands at 52 k-points) and 7 s (bands at 54 k-points) on one H100 GPU.", "Together these used 93 vCPU-minutes and 28 s of an H100."]}}